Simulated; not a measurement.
{"formula": "NaHoCl4", "space_group": "P2/c", "property": "Bader charges", "method": {"name": "r²SCAN+rVV10, with Bader's analysis of the density", "program": "our DFT code", "known_error": "In our tests on ten compounds of lanthanides with 4f in the core, our DFT code's charge on the lanthanide was 0.03 to 0.08 e higher than VASP's, and no other element's differed by more."}, "notes": ["A Bader charge is not an oxidation state: in a salt it's usually smaller, and in an alloy it also counts how the atoms share the space.", "Our own script averages the atoms' charges, and gives any maximum of the density on a bond between two like atoms of a non-metal or metalloid to those atoms.", "The remaining notes are on the crystal's structure and ground state.", "Ho is calculated as trivalent, with its 4f electrons held in the core, so their moment and levels are left out. Its PAW file is pslibrary's, regenerated with an added f projector that was set by agreement with VASP.", "The gap in r²SCAN+rVV10 is usually too narrow, but the 4f levels that are left out, above all Pr's and Tb's, can really lie inside a wide gap, and make the real one narrower still."], "caution": "The crystal's structure or ground state is in some doubt; see the notes after the results.", "values": {"mean_charges_e": {"Na": 0.89, "Ho": 2.13, "Cl": -0.76}, "mean_basin_volumes_Å3": {"Na": 9.1, "Ho": 14.8, "Cl": 33.3}}, "structure": {"cell": {"a": 6.247, "b": 7.566, "c": 6.693, "beta": 91.27}, "sites": [["Na", "2e", 0, 0.1452, 0.25], ["Ho", "2f", 0.5, 0.6583, 0.25], ["Cl", "4g", 0.247, 0.1194, 0.5886], ["Cl", "4g", 0.2687, 0.3961, 0.0706]], "relaxed_in": "r²SCAN+rVV10", "starting_structure": "a guess, made by putting other elements into another crystal's structure, and relaxing or resizing it with learned potentials"}, "ground_state": {"method": "r²SCAN+rVV10", "program": "our DFT code", "energy_above_hull_meV_per_atom": 9, "magnetic_order_without_4f_moments": "none"}, "notes_on_the_results": {"notes": ["The remaining notes are on the crystal's structure and ground state.", "The crystal lies 9 meV per atom above another structure of this formula, one from the Materials Project in space group P-1."]}, "run_times": {"this_property": ["Our DFT code, r²SCAN+rVV10 single point with Bader charges (12 atoms, 120 k-points): 13 s on 16 vCPUs (Intel Xeon)."]}}